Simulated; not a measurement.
{"material": "amorphous As₅Te₅₀Se₄₅", "nominal_atomic_percent": {"As": 5.0, "Se": 45.0, "Te": 50.0}, "how_its_cells_were_made": "A learned potential (a NEP) cooled 6 melts of about 100 atoms (starting temperature 1200 K) at 0.7 K/ps, under 0.3 GPa, and another, PET-MAD, annealed them. VASP, in r²SCAN+rVV10 without spin, then relaxed each glass's atoms and volume at 0 K. The melts were cooled under a load, which was chosen to bring six trial glasses near their measured densities. So fast a quench leaves more disorder than a real glass has, and the composition may really crystallise or unmix.", "cells": 5, "density": {"method": "The volume that VASP's r²SCAN+rVV10 gave after the learned potential's quench.", "known_error": "It was about 4% under the measured density in 32 chalcogenide glasses and films.", "g_per_cm3": 5.17}, "thermal_conductivity": {"method": "Calculated by the harmonic theory of Allen and Feldman, in r²SCAN+rVV10 without spin, by our plane-wave PAW DFT code. That relaxed each cell's atoms again at its volume, to 0.003 eV/Å, and found its force constants by perturbation theory, at 300 eV and Γ. They were interpolated to 4×4×4 wavevectors, with the long-ranged forces of the Born charges. Those forces are left out in cells 3, 4 and 5, and the levels there are smeared by 0.05 eV. A mode's diffusivity sums its couplings to the others by the heat flux, and we gave that sum's delta function a Gaussian's standard deviation of 0.28 to 0.29 meV, which is four spacings of the lower half of the modes. The modes have Bose–Einstein statistics, and the structure is frozen at every temperature. Anharmonicity, the long free paths of sound waves, any electrons' heat and a film's interfaces are left out.", "known_error": "It usually reads low, and it failed its check on changes. For about 35 chalcogenide glasses and films at room temperature, it gave a median of about 0.75 of the measured value, and 0.6 to 1.15 for eight in ten. Most bulk selenides read about 0.7, as did Ge₂Sb₂Te₅, the best-measured film, while one laboratory's films and two Te-rich glasses mostly read high. It followed the changes among bulk Ge–Ga–Se glasses, but among like tellurides it did worse than assuming none. Other temperatures are unchecked, and many such glasses soften or crystallise below 600 K.", "numerical_tests": "In tests on about ten chalcogenide cells, another k-point moved the value at 300 K by up to 4%, and the recommended 500 eV by about 1% at most. Leaving out the Born charges' forces lowered it by 2 to 6%. VASP's force constants, with our own sum, gave 7% more in one cell. Twice the atoms moved GeSe₂'s by −1 ± 3%.", "cautions": ["Some of these results are doubtful; see the notes after them."], "at_300_k_w_per_m_k": 0.142, "its_standard_error_over_the_cells": 0.004, "by_cell_at_300_k_w_per_m_k": {"1": 0.151, "2": 0.138, "3": 0.148, "4": 0.141, "5": 0.131}, "thermal_diffusivity_at_300_k_mm2_per_s": 0.117, "by_temperature_w_per_m_k": {"100 K": 0.134, "150 K": 0.138, "200 K": 0.14, "250 K": 0.141, "300 K": 0.142, "400 K": 0.142, "500 K": 0.142, "600 K": 0.142}, "notes_on_the_results": {"cautions": ["In cells 3 and 4, some interpolated modes away from Γ are imaginary, and are left out.", "Cell 4: Its response to a field was very uneven, or off by over 10% by the program's estimate, so it was run again without the field."]}}, "minimum_thermal_conductivity": {"method": "Cahill and Pohl's formula, for comparison, with the speeds of sound from Voigt's averages of VASP's r²SCAN+rVV10 elastic constants. For those a learned potential proposed how the ions follow a strain.", "known_error": "It reads high. For about 35 chalcogenides, the value at 300 K was a median 1.3 times the measured one, and 1.1 to 2.1 for eight in ten. Such cells' Young's moduli average about 14% under the measured ones, so the speeds are probably a little low.", "longitudinal_and_transverse_speeds_km_per_s": [2.13, 1.12], "at_300_k_w_per_m_k": 0.23, "at_high_temperature_w_per_m_k": 0.24}, "thermodynamics": {"method": "Our harmonic sums over the same r²SCAN+rVV10 modes of our DFT code, at constant volume.", "known_error": "They weren't checked against measurements. They leave out anharmonicity, expansion, the glass transition and the configurational entropy.", "heat_capacity_j_per_g_k": {"100 K": 0.193, "150 K": 0.216, "200 K": 0.226, "250 K": 0.232, "300 K": 0.235, "400 K": 0.238, "500 K": 0.239, "600 K": 0.24}, "vibrational_entropy_at_300_k_j_per_k_and_mole_of_atoms": 48.4, "zero_point_energy_mev_per_atom": 19.8}, "vibrations": {"method": "Our sums over the same harmonic r²SCAN+rVV10 modes and Allen–Feldman diffusivities of our DFT code, with the cells pooled. A participation ratio is 1 where all atoms share a mode's energy equally.", "known_error": "They weren't checked against measurements. In four cells of various glasses, VASP's wavenumbers agreed within about 5 cm⁻¹ (root mean square). So small a cell describes the lowest band poorly, and overstates a localised mode's participation ratio.", "columns": ["per cent of the modes", "their mean diffusivity in mm²/s", "per cent of the conductivity at 300 K", "their mean participation ratio at Γ", "per cent of the infrared intensity at Γ, by the Born charges of cells 1 and 2"], "by_wavenumber_per_cm": {"0 to 20": [4.3, 0.424, 15.9, 0.42, 0.7], "20 to 40": [13.0, 0.255, 29.1, 0.5, 5.2], "40 to 60": [15.4, 0.18, 24.3, 0.49, 8.7], "60 to 80": [13.7, 0.124, 14.9, 0.43, 7.8], "80 to 100": [12.2, 0.083, 8.8, 0.34, 10.0], "100 to 120": [6.2, 0.039, 2.1, 0.19, 7.2], "120 to 140": [4.2, 0.021, 0.8, 0.09, 11.1], "140 to 160": [4.9, 0.026, 1.1, 0.09, 14.3], "160 to 180": [6.2, 0.028, 1.5, 0.09, 12.6], "180 to 200": [6.0, 0.017, 0.8, 0.09, 6.3], "200 to 220": [6.0, 0.012, 0.6, 0.08, 4.8], "220 to 240": [4.2, 0.007, 0.2, 0.05, 6.6], "240 to 260": [2.2, 0.004, 0.1, 0.04, 2.2], "260 to 280": [1.5, 0.001, 0.0, 0.03, 2.6], "280 to 300": [0.1, 0.0, 0.0, 0.02, 0.1]}}, "notes_on_the_results": {"remarks": ["One melt gave no relaxation. The relaxation stalled."]}, "run_times": ["r²SCAN+rVV10 relaxation, perturbation theory with a field and Allen–Feldman sums in our DFT code, 3 runs (97 to 101 atoms): 1,244 to 3,123 s each on 16 vCPUs (AMD EPYC).", "r²SCAN+rVV10 relaxation, perturbation theory and Allen–Feldman sums in our DFT code, 3 runs (99 to 101 atoms): 2,574 to 3,028 s each on 16 vCPUs (AMD EPYC)."]}